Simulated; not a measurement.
{"formula": "Y2Cu4P5", "space_group": "I4/mmm", "property": "electric field gradients and quadrupole couplings", "method": {"name": "r²SCAN", "program": "dft", "known_error": "In our tests on 74 crystals, 83 quadrupole couplings of various elements lay typically 10% from the measured ones, and within 25% four times in five, though small ones can be far off."}, "notes": ["The gradients are for atoms at rest. Vzz is the tensor's principal value of largest size. A coupling is the size of eQVzz/h, for the isotope's tabulated quadrupole moment Q (Stone, IAEA, INDC(NDS)-0833, 2021). A site's number counts its element's sites in the structure's order."], "caution": "Some of these results are doubtful; see the notes after them.", "structure": {"cell": {"a": 3.766, "c": 24.821}, "sites": [["Y", "4e", 0, 0, 0.1602], ["Cu", "8g", 0, 0.5, 0.0555], ["P", "2a", 0, 0, 0], ["P", "4d", 0, 0.5, 0.25], ["P", "4e", 0, 0, 0.3862]], "relaxed_in": "r²SCAN", "starting_structure": "a calculated one, made by putting other elements into a structure from the Materials Project or the Crystallography Open Database and relaxing it with the learned potential PET-OMat"}, "values": {"sites": {"Y": {"Vzz_1e21_V_per_m2": 0.86, "asymmetry": 0.0}, "Cu": {"Vzz_1e21_V_per_m2": -3.09, "asymmetry": 0.63, "Vzz_axis": "at right angles to c", "isotope": "63Cu", "quadrupole_coupling_size_MHz": 16.5, "highest_NQR_line_MHz": 8.76}, "P1": {"Vzz_1e21_V_per_m2": 1.9, "asymmetry": 0.0}, "P2": {"Vzz_1e21_V_per_m2": -12.9, "asymmetry": 0.0}, "P3": {"Vzz_1e21_V_per_m2": null}}}, "ground_state": {"method": "r²SCAN", "program": "dft", "energy_above_hull_meV_per_atom": 42, "magnetic_order": "none"}, "notes_on_the_results": {"notes": ["In 10²¹ V/m², Vzz comes out as +0.31 (asymmetry 0.00) at P3. That isn't given as a value, since it changes much with the k-points.", "By Löwdin's projections, Cu's d orbitals hold 9.71 electrons, and dxy + dx²−y² − (dxz + dyz)/2 − dz² is −0.05, with z along the axis of Vzz. These counts move charge from anions to cations, so they compare only between sites with like neighbours, and to about 0.03 electron. A positive imbalance makes Vzz more positive, but uneven p orbitals, which aren't counted, often outweigh it.", "At Y, P1 and P2, a coarser mesh of k-points may change the gradient by up to a quarter, or by 0.04 × 10²¹ V/m² where it is small."]}, "run_times": {"this_property": ["r²SCAN single point with electric field gradients (11 atoms, 1,152 k-points): 6 s on 16 vCPUs (AMD EPYC).", "r²SCAN single point with electric field gradients (11 atoms, 484 k-points): 17 s on 4 vCPUs (AMD EPYC).", "r²SCAN single point (11 atoms, 484 k-points): 22 s on 4 vCPUs (AMD EPYC).", "Together these used 4.2 vCPU-minutes."]}}